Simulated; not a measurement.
{"formula": "Cs4BaV6O18", "space_group": "R3c", "property": "spin–orbit splittings at the band edges", "method": {"name": "r²SCAN with spin–orbit coupling", "program": "dft", "known_error": "In our tests on 11 semiconductors with no atom heavier than tellurium, r²SCAN's split-off energies were typically 5% under the measured ones (in Carrier and Wei, arXiv:cond-mat/0403409), while its gaps are usually too narrow, and its spin splittings have had only one test against measurement (Sakano et al., arXiv:1205.3005)."}, "notes": ["The bands, and so the gap, were made self-consistent with spin–orbit coupling, with no atom moved.", "Coordinates of k are in the reciprocal axes of the conventional cell.", "The remaining notes are on the crystal's structure and ground state.", "In a chromate or an alkali metal's vanadate, the gap in r²SCAN can be too wide, as four were by 15 to 23% in our tests."], "values": {"r²SCAN_gap_without_the_coupling_eV": 3.45, "r²SCAN_gap_with_the_coupling_eV": 3.44, "valence_top_at": "near k = (0.33, 0, 0.58)", "conduction_bottom_at": "Γ", "valence_spin_splitting_meV": 5, "conduction_spin_splitting_meV": 0}, "structure": {"cell": {"a": 13.991, "c": 19.894}, "sites": [["Cs", "6a", 0, 0, 0], ["Cs", "18b", 0.0098, 0.4145, 0.0062], ["Ba", "6a", 0, 0, 0.2309], ["V", "18b", 0.0569, 0.2426, 0.1417], ["V", "18b", 0.1284, 0.4047, 0.5329], ["O", "18b", 0.0077, 0.3364, 0.8241], ["O", "18b", 0.031, 0.5155, 0.7395], ["O", "18b", 0.0283, 0.2078, 0.9229], ["O", "18b", 0.099, 0.5473, 0.3762], ["O", "18b", 0.1532, 0.0386, 0.1248], ["O", "18b", 0.1892, 0.0839, 0.8118]], "relaxed_in": "r²SCAN", "starting_structure": "a calculated one from the Materials Project"}, "ground_state": {"method": "r²SCAN", "program": "dft", "energy_above_hull_meV_per_atom": 0, "magnetic_order": "none"}, "notes_on_the_results": {"notes": ["Without the coupling, neither edge is a threefold level that lies clear of the other bands, so no split-off energy is given.", "Spins at the valence edge: the next level's spin isn't opposed to the edge's. The edge and the nearest level with an opposed spin lie 4.5 meV apart. The edge lies 0.090 Å⁻¹ from the zone-boundary point k = (0.5, 0, 0.5), where time reversal makes them meet, and 1.1 meV higher than the band there. At that point the level is fourfold, or nearly, so no one linear coefficient describes it.", "Spins at the conduction edge: the band's two branches lie within 1 meV of each other. At Γ the level is fourfold, or nearly, so no one linear coefficient describes it."]}, "run_times": {"this_property": ["r²SCAN+SOC single point with band energies (58 atoms, 3×3×3 k-mesh, with a search for the band edges over many further k-points): 6.5 min on 16 vCPUs (AMD EPYC)."]}}